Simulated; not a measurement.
{"material": "Ir(001) on LiYF₄(112) (scheelite structure)", "family": "metal films on oxides and halides", "design": {"metal": "Ir(001)", "substrate": "LiYF4(112)"}, "interface": "Ir(001) on LiYF₄(112) (scheelite structure)", "metal_structure": "fcc", "model": "A clean film on a clean face, at 0 K. It is strained to a common cell with at least six of its atoms to a layer, and never to a smaller one or a multiple of that, even where the two lattices match, so it usually meets the face at many different sites. The work of adhesion is the work to part them, or twice the metal's surface energy if that is less. The contact angle follows from it by the Young–Dupré equation.", "method": "r²SCAN+rVV10 with PAW at 450 eV, in the DFT code. The learned potential PET-MAD searched for the face's reconstruction and the film's placing, and DFT relaxed the lowest that it found, with the ceramic's lower half held and the film's outer layers rigid. There is no dipole correction. Each material's crystal and surface energy, and an insulator's band edges, were calculated once beforehand, and aren't among this design's timed runs.", "check_against_measurements": {"summary": "The work of adhesion was compared with published wetting, mostly read at second hand (Harding 1970, Ogino 1973, Li 1992, Gladkikh 2015, and others). Nearly all is of liquid drops, whose works were divided by 0.78, the median ratio of the liquids' measured tensions to the calculated surface energies. On 46 pairs, changes were 0.73 J/m² off, against 0.84 for predicting none, but changes of substrate alone were no better than predicting none, and Fe, Co and Ni on silica came out about 1 J/m² too low. So the least change is supported only for a change of metal. A single contact angle, fitted to all pairs, does better, at 0.60. Pairs that reacted in the laboratory were left out, though some are allowed here, such as Ti on MgO. The angle was not scored, and the height and the barrier are unchecked. Three pairs that were found later, on Y₂O₃ and BaTiO₃, were missed by 0.4 to 0.6 J/m², and leave those figures nearly as they are. Only 16 of the listed crystals were compared, so the rest are unchecked, as are films of Sb, Bi and compounds.", "properties": {"work of adhesion": {"bar": "missed, with an error in a change of 0.73 J/m² where at most 0.45 was allowed, and 73% of signs right where 80% were needed", "least_change_taken_as_resolved": "0.8 J/m²"}}, "failed": {"a work of adhesion's change between two substrates": "an error in a change of 0.68 J/m², against a bar of 0.45 and 0.60 for predicting no change"}}, "caution": "Some of these results are doubtful; see the notes after them.", "work_of_adhesion_J_per_m2": 0.55, "work_to_part_J_per_m2": 0.55, "work_to_part_before_sides_relax_J_per_m2": 0.7, "work_to_part_by_PET_MAD_J_per_m2": 0.38, "contact_angle_degrees": 148, "metal_surface_energy_J_per_m2": 3.55, "ceramic_surface_energy_mean_of_both_faces_J_per_m2": 0.75, "first_layer_above_highest_ceramic_atom_angstrom": 2.11, "first_layer_to_nearest_ceramic_atom": {"Ir–F": {"least_angstrom": 2.19, "mean_angstrom": 2.94}, "Ir–Li": {"least_angstrom": 3.3, "mean_angstrom": 3.87}, "Ir–Y": {"least_angstrom": 3.35, "mean_angstrom": 3.88}}, "in_the_top_angstrom_of_a_cell_of_the_bare_face": "4 F", "area_angstrom2": 93.8, "film_principal_strains": [0.0505, -0.0651], "angle_as_laid_between_film_shortest_in_plane_bond_and_face_shortest_repeat_degrees": 12.7, "k_mesh": [3, 3, 1], "electron_barrier_with_HSE06_edges_eV": 4.86, "ceramic_HSE06_gap_on_its_mesh_eV": 10.41, "barrier_range_over_the_middle_atoms_eV": 0.67, "barrier_definition": "The bulk's HSE06 conduction edge, lined up on the electrostatic potential at the slab's middle atoms, less the slab's r²SCAN+rVV10 Fermi level. The range is the span of those atoms' line-ups. That span is between single sites of a thin, relaxed slab, and isn't the mean's error. In 173 test designs the innermost atoms alone moved the mean by at most about 0.25 eV.", "bulk_HSE06_and_r2SCAN_edges_seconds_on_16_CPUs": 134, "crystals": ["LiYF₄ is indexed in I41/a, with a = 5.135 Å, c = 10.692 Å, as DFT relaxed it. It started from the Crystallography Open Database's entry 2001129, which PET-MAD relaxed first."], "structure_relaxed_by_PET_MAD": {"cell_angstrom": [[-7.261, 6.462, 0.0], [-7.261, -6.462, 0.0], [0.0, 0.0, 27.387]], "elements": ["F", "F", "F", "F", "F", "F", "F", "F", "Li", "Li", "Li", "Li", "Y", "Y", "Y", "Y", "F", "F", "F", "F", "F", "F", "F", "F", "F", "F", "F", "F", "F", "F", "F", "F", "Li", "Li", "Li", "Li", "Y", "Y", "Y", "Y", "F", "F", "F", "F", "F", "F", "F", "F", "F", "F", "F", "F", "F", "F", "F", "F", "Li", "Li", "Li", "Li", "Y", "Y", "Y", "Y", "F", "F", "F", "F", "F", "F", "F", "F", "Ir", "Ir", "Ir", "Ir", "Ir", "Ir", "Ir", "Ir", "Ir", "Ir", "Ir", "Ir", "Ir", "Ir", "Ir", "Ir", "Ir", "Ir", "Ir", "Ir", "Ir", "Ir", "Ir", "Ir", "Ir", "Ir", "Ir", "Ir", "Ir", "Ir", "Ir", "Ir", "Ir", "Ir", "Ir", "Ir", "Ir", "Ir", "Ir", "Ir", "Ir", "Ir", "Ir", "Ir", "Ir", "Ir", "Ir", "Ir", "Ir", "Ir", "Ir", "Ir"], "positions_angstrom": [[-1.198, 0.809, 5.5], [-8.459, 0.809, 5.5], [-5.635, 1.029, 5.938], [-12.896, 1.029, 5.938], [-10.982, -1.295, 5.834], [-3.721, -1.295, 5.834], [-7.106, 4.51, 6.214], [-7.106, -1.952, 6.214], [-12.624, -0.77, 6.499], [-5.363, -0.77, 6.499], [-3.734, 2.269, 6.659], [-10.995, 2.269, 6.659], [-9.093, -0.933, 6.69], [-1.832, -0.933, 6.69], [-7.234, -4.217, 6.705], [-7.234, 2.245, 6.705], [-9.295, -3.234, 6.669], [-9.295, 3.228, 6.669], [-5.236, 2.961, 7.533], [-5.236, -3.502, 7.533], [-3.098, 0.779, 7.56], [-10.359, 0.779, 7.56], [-7.612, -6.054, 7.892], [-7.612, 0.409, 7.892], [-12.287, -1.01, 8.483], [-5.026, -1.01, 8.483], [-9.491, -1.293, 8.842], [-2.23, -1.293, 8.842], [-7.491, -3.393, 8.804], [-7.491, 3.07, 8.804], [-3.422, 2.619, 9.544], [-10.683, 2.619, 9.544], [-9.077, -2.888, 9.684], [-9.077, 3.574, 9.684], [-7.261, -6.119, 9.683], [-7.261, 0.343, 9.683], [-5.446, 3.574, 9.684], [-5.446, -2.888, 9.684], [-3.631, 0.343, 9.683], [-10.892, 0.343, 9.683], [-5.655, 1.3, 9.884], [-12.917, 1.313, 9.805], [-1.573, 0.809, 10.613], [-8.894, 0.81, 10.575], [-6.823, 5.197, 10.566], [-6.854, -1.249, 10.539], [-11.3, -1.556, 10.882], [-4.026, -1.513, 10.868], [-8.691, -3.026, 11.544], [-8.674, 3.422, 11.486], [-5.902, 3.119, 11.895], [-5.958, -3.286, 11.826], [-3.764, 1.095, 11.907], [-11.206, 0.873, 11.868], [-7.176, 0.693, 12.639], [-6.967, -5.844, 12.7], [-5.45, 1.349, 12.627], [-12.591, 1.743, 12.802], [-10.895, -1.718, 12.744], [-3.659, -1.685, 12.758], [-9.009, -4.869, 12.763], [-9.248, 1.568, 12.669], [-7.223, -1.591, 12.699], [-7.207, 4.798, 12.696], [-9.292, -0.71, 13.023], [-1.952, -0.701, 13.001], [-12.508, -1.338, 13.628], [-5.263, -0.948, 13.289], [-3.18, 3.103, 13.627], [-10.851, 2.942, 13.275], [-7.656, -3.362, 13.909], [-8.012, 3.012, 13.809], [-16.83, 6.026, 16.1], [-13.526, 0.892, 15.933], [-12.193, -1.389, 16.027], [-17.776, 2.989, 15.803], [-15.984, 0.964, 16.068], [-15.0, -1.645, 16.192], [-15.658, -4.357, 15.88], [-20.315, 2.51, 15.911], [-18.575, 0.427, 16.138], [-17.797, -2.211, 16.185], [-11.153, 1.748, 15.811], [-21.316, -0.075, 16.139], [-13.269, 3.702, 16.14], [-8.364, 0.828, 18.07], [-11.735, 2.826, 18.112], [-11.242, 0.322, 18.013], [-15.111, 4.776, 17.973], [-14.583, 2.304, 17.964], [-13.983, -0.184, 18.175], [-13.423, -2.651, 18.09], [-17.832, 4.329, 17.985], [-17.358, 1.842, 18.067], [-16.773, -0.647, 18.022], [-16.216, -3.147, 18.095], [-20.102, 1.314, 18.132], [-19.609, -1.175, 18.006], [-16.776, 5.79, 19.97], [-12.866, 1.316, 19.97], [-12.307, -1.169, 19.97], [-16.217, 3.305, 19.97], [-15.659, 0.819, 19.97], [-15.1, -1.666, 19.97], [-14.542, -4.152, 19.97], [-19.01, 2.808, 19.97], [-18.452, 0.322, 19.97], [-17.893, -2.163, 19.97], [-10.073, 1.813, 19.97], [-21.244, -0.175, 19.97], [-13.424, 3.802, 19.97], [-8.397, 0.819, 21.887], [-11.749, 2.808, 21.887], [-11.19, 0.322, 21.887], [-15.1, 4.796, 21.887], [-14.542, 2.31, 21.887], [-13.983, -0.175, 21.887], [-13.424, -2.66, 21.887], [-17.893, 4.299, 21.887], [-17.334, 1.813, 21.887], [-16.776, -0.672, 21.887], [-16.217, -3.158, 21.887], [-20.127, 1.316, 21.887], [-19.569, -1.169, 21.887]]}, "structure_relaxed_by_DFT": {"cell_angstrom": [[-7.261, 6.462, 0.0], [-7.261, -6.462, 0.0], [0.0, 0.0, 27.387]], "elements": ["F", "F", "F", "F", "F", "F", "F", "F", "Li", "Li", "Li", "Li", "Y", "Y", "Y", "Y", "F", "F", "F", "F", "F", "F", "F", "F", "F", "F", "F", "F", "F", "F", "F", "F", "Li", "Li", "Li", "Li", "Y", "Y", "Y", "Y", "F", "F", "F", "F", "F", "F", "F", "F", "F", "F", "F", "F", "F", "F", "F", "F", "Li", "Li", "Li", "Li", "Y", "Y", "Y", "Y", "F", "F", "F", "F", "F", "F", "F", "F", "Ir", "Ir", "Ir", "Ir", "Ir", "Ir", "Ir", "Ir", "Ir", "Ir", "Ir", "Ir", "Ir", "Ir", "Ir", "Ir", "Ir", "Ir", "Ir", "Ir", "Ir", "Ir", "Ir", "Ir", "Ir", "Ir", "Ir", "Ir", "Ir", "Ir", "Ir", "Ir", "Ir", "Ir", "Ir", "Ir", "Ir", "Ir", "Ir", "Ir", "Ir", "Ir", "Ir", "Ir", "Ir", "Ir", "Ir", "Ir", "Ir", "Ir", "Ir", "Ir"], "positions_angstrom": [[-1.198, 0.809, 5.5], [-8.459, 0.809, 5.5], [-5.635, 1.029, 5.938], [-12.896, 1.029, 5.938], [-10.982, -1.295, 5.834], [-3.721, -1.295, 5.834], [-7.106, 4.51, 6.214], [-7.106, -1.952, 6.214], [-12.624, -0.77, 6.499], [-5.363, -0.77, 6.499], [-3.734, 2.269, 6.659], [-10.995, 2.269, 6.659], [-9.093, -0.933, 6.69], [-1.832, -0.933, 6.69], [-7.234, -4.217, 6.705], [-7.234, 2.245, 6.705], [-9.295, -3.234, 6.669], [-9.295, 3.228, 6.669], [-5.236, 2.961, 7.533], [-5.236, -3.502, 7.533], [-3.098, 0.779, 7.56], [-10.359, 0.779, 7.56], [-7.612, -6.054, 7.892], [-7.612, 0.409, 7.892], [-12.287, -1.01, 8.483], [-5.026, -1.01, 8.483], [-9.491, -1.293, 8.842], [-2.23, -1.293, 8.842], [-7.491, -3.393, 8.804], [-7.491, 3.07, 8.804], [-3.422, 2.619, 9.544], [-10.683, 2.619, 9.544], [-9.077, -2.888, 9.684], [-9.077, 3.574, 9.684], [-7.261, -6.119, 9.683], [-7.261, 0.343, 9.683], [-5.446, 3.574, 9.684], [-5.446, -2.888, 9.684], [-3.631, 0.343, 9.683], [-10.892, 0.343, 9.683], [-5.654, 1.297, 9.858], [-12.917, 1.314, 9.782], [-1.577, 0.818, 10.58], [-8.897, 0.82, 10.523], [-6.826, 5.187, 10.568], [-6.873, -1.273, 10.504], [-11.293, -1.561, 10.86], [-4.027, -1.522, 10.852], [-8.697, -3.045, 11.521], [-8.695, 3.412, 11.483], [-5.913, 3.099, 11.866], [-5.95, -3.3, 11.81], [-3.771, 1.085, 11.867], [-11.21, 0.88, 11.83], [-7.192, 0.66, 12.533], [-6.979, -5.844, 12.671], [-5.461, 1.304, 12.581], [-12.601, 1.715, 12.774], [-10.907, -1.755, 12.721], [-3.676, -1.722, 12.742], [-9.02, -4.884, 12.748], [-9.243, 1.539, 12.624], [-7.241, -1.613, 12.669], [-7.211, 4.782, 12.711], [-9.307, -0.726, 12.959], [-1.963, -0.715, 12.93], [-12.5, -1.312, 13.535], [-5.282, -0.944, 13.211], [-3.216, 3.062, 13.595], [-10.848, 2.88, 13.314], [-7.684, -3.367, 13.881], [-7.97, 2.915, 13.773], [-16.809, 6.056, 16.085], [-13.603, 0.98, 15.83], [-12.211, -1.281, 16.033], [-17.754, 3.057, 15.786], [-16.037, 0.967, 16.033], [-15.008, -1.61, 16.172], [-15.688, -4.277, 15.839], [-20.318, 2.595, 15.871], [-18.622, 0.54, 16.092], [-17.755, -2.214, 16.144], [-11.176, 1.74, 15.776], [-21.316, -0.006, 16.115], [-13.226, 3.667, 16.133], [-8.372, 0.858, 18.029], [-11.687, 2.884, 18.069], [-11.171, 0.384, 18.005], [-15.059, 4.817, 17.908], [-14.653, 2.335, 17.917], [-13.887, -0.122, 18.08], [-13.416, -2.61, 18.063], [-17.831, 4.37, 17.966], [-17.34, 1.882, 18.024], [-16.786, -0.615, 17.983], [-16.165, -3.094, 18.064], [-20.096, 1.364, 18.089], [-19.619, -1.128, 17.921], [-16.754, 5.84, 19.923], [-12.844, 1.366, 19.923], [-12.286, -1.119, 19.923], [-16.196, 3.355, 19.923], [-15.637, 0.869, 19.923], [-15.079, -1.616, 19.923], [-14.52, -4.102, 19.923], [-18.988, 2.858, 19.923], [-18.43, 0.372, 19.923], [-17.871, -2.113, 19.923], [-10.052, 1.863, 19.923], [-21.223, -0.125, 19.923], [-13.403, 3.852, 19.923], [-8.376, 0.869, 21.841], [-11.727, 2.858, 21.841], [-11.169, 0.372, 21.841], [-15.079, 4.846, 21.841], [-14.52, 2.36, 21.841], [-13.962, -0.125, 21.841], [-13.403, -2.61, 21.841], [-17.871, 4.349, 21.841], [-17.313, 1.863, 21.841], [-16.754, -0.622, 21.841], [-16.196, -3.108, 21.841], [-20.106, 1.366, 21.841], [-19.547, -1.119, 21.841]]}, "notes_on_the_results": {"warnings": ["The first layer's atoms have moved sideways against one another by 0.6 Å in rms, so that layer has turned or rearranged under the rest of the film, and the results are for that structure. In PET-MAD this placing takes 0.38 J/m² to part, against a median of 0.13 for all 16."]}, "run_times": ["search of a film's placings with PET-MAD (124 atoms): 147 s on 16 vCPUs (AMD EPYC).", "r²SCAN+rVV10 relaxation of a slab, 5 runs (52 to 124 atoms): 30 to 239 s each on 16 vCPUs (AMD EPYC).", "r²SCAN+rVV10 levels of a slab (124 atoms): 95 s on 16 vCPUs (Intel Xeon)."]}